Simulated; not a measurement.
{"formula": "KPt2S3", "space_group": "R-3m", "property": "point defect", "of": {"defect": "S vacancy"}, "method": {"name": "DD-RSH-CAM supercell at one k-point, with the atoms held where r²SCAN left them after a search in PBEsol, and corrected for its size", "program": "VASP 6.6.1, with our DFT code for the band gap and the permittivities, and pydefect 0.10.1 for the correction", "known_error": "Seven anion vacancies' levels were 0.2 eV from measured ones on average."}, "notes": ["Charges from +4 to −2 were calculated, in a supercell of 48 atoms whose images lie 10.4 Å apart. There, at one mean-value k-point, away from Γ, VASP relaxed 21 defect structures with PBEsol, and then, with r²SCAN, the best at each charge that the defect held. A relaxation stops, often at its first step in the second functional, once it is predicted to gain under 4 meV more in the first or 8 meV in the second, and that gain is counted. One that runs out of steps may have up to 50 meV left. The size correction (after Kumagai and Oba) uses a static permittivity of 5.4 to 13.2 by axis.", "The remaining notes are on the crystal's structure and ground state.", "The gap in r²SCAN is typically 20 to 30% too narrow, by our tests."], "caution": "Some of these results are doubtful; see the notes after them.", "values": {"host_band_gap_eV": 2.5, "stable_charges": [2, 1, 0, -1, -2], "transition_levels": [{"charges": "+2/+1", "above_valence_band_eV": 0.08, "below_conduction_band_eV": 2.42}, {"charges": "+1/0", "above_valence_band_eV": 0.52, "below_conduction_band_eV": 1.98}, {"charges": "0/-1", "above_valence_band_eV": 2.08, "below_conduction_band_eV": 0.42}, {"charges": "-1/-2", "above_valence_band_eV": 2.47, "below_conduction_band_eV": 0.03}]}, "structure": {"cell": {"a": 7.087, "c": 19.208}, "sites": [["K", "6c", 0, 0, 0.194], ["Pt", "3a", 0, 0, 0], ["Pt", "9e", 0.5, 0, 0], ["S", "18h", 0.1704, 0.8296, 0.0613]], "relaxed_in": "r²SCAN", "starting_structure": "a measured one from the Crystallography Open Database"}, "ground_state": {"method": "r²SCAN", "program": "our DFT code", "energy_above_hull_meV_per_atom": 0, "magnetic_order": "none"}, "notes_on_the_results": {"notes": ["VASP then ran DD-RSH-CAM on six of the defect's structures and on the perfect cell, with the atoms held. Those are the states that were stable in r²SCAN or might become so, and the hybrid hasn't tested any other charge. The valence-band top is the perfect cell's highest level, moved by r²SCAN's step from its k-point to the true top, and the gap of 2.5 eV is DD-RSH-CAM's by our DFT code. These values leave out spin–orbit coupling, which narrows the ground state's gap by 0.10 eV. DD-RSH-CAM's share of exact exchange falls from 100% at short range to 13% at long range, which is the inverse of the crystal's electronic permittivity, and is half way between at 0.4 Å. Where a band edge is made of d levels whose shell isn't full, DD-RSH-CAM's gap can be far too wide: by 1 to 3 eV in the monoxides from MnO to NiO (Liu et al., 2020, J. Phys.: Condens. Matter 32, 015502). In our tests it is 0.7 eV too wide in TiO₂, whose shell is empty, and in LiCoO₂, whose cobalt has no moment, it is 6.5 eV where HSE06 gives 4.2.", "As the Fermi level rises through the gap, the defect's charge goes from +2 to +1, then 0, then −1, then −2. (+2/+1) lies 0.08 eV above the valence-band top and 2.42 eV below the conduction-band bottom. (+1/0) lies 0.52 eV above the valence-band top and 1.98 eV below the conduction-band bottom. (0/−1) lies 2.08 eV above the valence-band top and 0.42 eV below the conduction-band bottom. (−1/−2) lies 2.47 eV above the valence-band top and 0.03 eV below the conduction-band bottom.", "Counting from the valence-band top, the study from r²SCAN's energies, in HSE06's gap of 2.1 eV, has (+2/+1) at 0.21 eV; (+1/0) at 0.53 eV; (0/−1) at 1.85 eV. That puts (+2/+1) 1.90 eV, (+1/0) 1.59 eV and (0/−1) 0.26 eV below HSE06's conduction-band bottom.", "At a charge of 0, its 3 nearest Pt (at first 2.34 to 2.40 Å away) move about 0.15 Å inwards. At a charge of −1, with one unpaired electron and 65% of the atoms' spin on one Pt and one S, its 3 nearest Pt (at first 2.34 to 2.40 Å away) move about 0.15 Å inwards. At a charge of +1, with one unpaired electron and 69% of the atoms' spin on four S and three Pt, its 3 nearest Pt (at first 2.34 to 2.40 Å away) move about 0.1 Å inwards. At a charge of −2, its 3 nearest Pt (at first 2.34 to 2.40 Å away) move about 0.2 Å inwards. At a charge of +2, its 3 nearest Pt (at first 2.34 to 2.40 Å away) move about 0.1 Å inwards.", "At a charge of +1, DD-RSH-CAM leaves a force of 1.1 eV/Å, net of any in the perfect cell, on an atom, so that state might gain up to some tenths of an eV by relaxing.", "That near the valence-band top, and at so high a charge, (+2/+1) may not lie in the gap at all, given the error of the correction for the cell's size. That near the conduction-band bottom, and at so high a charge, (−1/−2) may not lie in the gap at all, given the error of the correction for the cell's size."]}, "run_times": {"this_property": ["Our DFT code, r²SCAN DFPT permittivity and Born charges with their ground state (12 atoms, 108 k-points, further k-points of its own for the field's response): 24 s on 16 vCPUs (AMD EPYC).", "Our DFT code, RPA@r²SCAN dielectric matrix at one q-point with its ground state (12 atoms, 4 k-points, 1,162 empty bands, 150 eV screening cutoff): 14 s on 16 vCPUs (AMD EPYC).", "Our DFT code, DD-RSH-CAM single point (12 atoms, 4×4×4 k-mesh): 38 s on 16 vCPUs (AMD EPYC).", "Our DFT code, r²SCAN single point (12 atoms, 50 k-points): 4 s on 4 vCPUs (Intel Xeon 6975P-C).", "Our DFT code, HSE06 single point (12 atoms, 4×4×4 k-mesh): 22 s on 16 vCPUs (AMD EPYC).", "Our DFT code, r²SCAN single point with band energies (12 atoms, 4×4×4 k-mesh, bands at 4 k-points): 9 s on 4 vCPUs (Intel Xeon).", "Our DFT code, r²SCAN DFPT Γ-point phonons, permittivity and Born charges with their ground state (12 atoms, 108 k-points, further k-points of its own for the field's response): 56 s on 16 vCPUs (AMD EPYC).", "pydefect, finite-size charge corrections, 28 runs: 1 to 3 s each on 4 vCPUs, summing to 56 s.", "Its runs, timed or not, include those on the perfect crystal, and the semilocal search for the defect's structures."]}}